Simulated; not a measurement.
{"series": "Core levels of the products of the adsorption of HfI4 on amorphous SiO₂", "what_changes": "how the surface is ended", "about": "These values are gathered from the members' own records, and the series may have further members that aren't given here. A pair of members is compared in the methods that have both. The methods disagree on it if two put it in opposite orders, each by more than any stated margin, and it's otherwise too close to tell if one is within that margin. Signs are counted likewise. A percentage is null where the mean size is within the margin. Agreement between methods doesn't show that they're right.", "quantities": [{"quantity": "Hf 4f7/2 binding energy from the clean face's vacuum level, in eV", "methods_and_checks": ["Plane-wave PAW DFT in VASP 6.6.1, as the difference of total energies with and without a core hole, corrected on a surface for the hole's periodic images. Each functional takes the same structure, which r²SCAN+rVV10 in our DFT code relaxed, mostly from a learned potential's proposal. Each element's binding energies are tied to one measured line, so the functionals' agreement on their size shows little, and it's their changes between members that test them. The runs have a frozen core, and on our test molecules r²SCAN's 2p shifts of Al, Si, P and S were on average 6 to 7% larger than all-electron PySCF's, by up to 0.6 eV, and some metals' were off by as large a share or more. A small shift whose initial- and final-state parts nearly cancel can be off by a larger one. A member with unlike atoms of an element gives the sort that its note names. Unless the quantity names an element, that atom can be of another element from one member to the next, as the one that binds comes first. Outside metals each face has its own zero, its vacuum level, so a change of binding energy between faces includes that of their potentials, and spectra wouldn't show it as it stands. Members can differ in their site and coverage, and their own records have the known errors."], "members": [{"member": "amorphous SiO₂ with 4.1 Si–CH₃ per nm²", "note": "4f7/2 of Hf in HfI3, bonded to 3 I, and to O of the surface; its sort is unchecked against measurements", "r²SCAN": 22.12, "HSE06": 22.16, "PBEsol": 21.75}, {"member": "dried amorphous SiO₂, with strained, exposed Si and 1.4 free OH per nm²", "note": "4f7/2 of Hf in HfI4, bonded to 4 I, and to O of the surface; its sort is unchecked against measurements", "r²SCAN": 22.72, "HSE06": 22.77, "PBEsol": 22.35}], "agreement": {"margin": 0.1, "all methods": {"on_each_member's_sign": {"agree": 2, "disagree": 0}, "on_each_pair's_order": {"agree": 1, "disagree": 0}}, "HSE06 against r²SCAN": {"on_each_member's_sign": {"agree": 2, "disagree": 0}, "on_each_pair's_order": {"agree": 1, "disagree": 0}, "mean_difference": 0.045, "mean_absolute_difference_as_percent_of_the_mean_size": 0.2, "mean_absolute_difference_in_changes_between_members_as_percent_of_their_mean_size": 1.7}, "PBEsol against r²SCAN": {"on_each_member's_sign": {"agree": 2, "disagree": 0}, "on_each_pair's_order": {"agree": 1, "disagree": 0}, "mean_difference": -0.37, "mean_absolute_difference_as_percent_of_the_mean_size": 1.7, "mean_absolute_difference_in_changes_between_members_as_percent_of_their_mean_size": 0.0}}}, {"quantity": "shift from free HfI4's Hf bonded to 4 I, in eV", "methods_and_checks": ["Plane-wave PAW DFT in VASP 6.6.1, as the difference of total energies with and without a core hole, corrected on a surface for the hole's periodic images. Each functional takes the same structure, which r²SCAN+rVV10 in our DFT code relaxed, mostly from a learned potential's proposal. Each element's binding energies are tied to one measured line, so the functionals' agreement on their size shows little, and it's their changes between members that test them. The runs have a frozen core, and on our test molecules r²SCAN's 2p shifts of Al, Si, P and S were on average 6 to 7% larger than all-electron PySCF's, by up to 0.6 eV, and some metals' were off by as large a share or more. A small shift whose initial- and final-state parts nearly cancel can be off by a larger one. A member with unlike atoms of an element gives the sort that its note names. Unless the quantity names an element, that atom can be of another element from one member to the next, as the one that binds comes first. Outside metals each face has its own zero, its vacuum level, so a change of binding energy between faces includes that of their potentials, and spectra wouldn't show it as it stands. Members can differ in their site and coverage, and their own records have the known errors."], "members": [{"member": "amorphous SiO₂ with 4.1 Si–CH₃ per nm²", "note": "4f7/2 of Hf in HfI3, bonded to 3 I, and to O of the surface; counted from free HfI4's Hf bonded to 4 I; its sort is unchecked against measurements", "r²SCAN": -1.17, "HSE06": -1.18, "PBEsol": -1.2}, {"member": "dried amorphous SiO₂, with strained, exposed Si and 1.4 free OH per nm²", "note": "4f7/2 of Hf in HfI4, bonded to 4 I, and to O of the surface; counted from free HfI4's Hf bonded to 4 I; its sort is unchecked against measurements", "r²SCAN": -0.58, "HSE06": -0.56, "PBEsol": -0.6}], "agreement": {"margin": 0.1, "all methods": {"on_each_member's_sign": {"agree": 2, "disagree": 0}, "on_each_pair's_order": {"agree": 1, "disagree": 0}}, "HSE06 against r²SCAN": {"on_each_member's_sign": {"agree": 2, "disagree": 0}, "on_each_pair's_order": {"agree": 1, "disagree": 0}, "mean_difference": 0.005, "mean_absolute_difference_as_percent_of_the_mean_size": 1.7, "mean_absolute_difference_in_changes_between_members_as_percent_of_their_mean_size": 5.1}, "PBEsol against r²SCAN": {"on_each_member's_sign": {"agree": 2, "disagree": 0}, "on_each_pair's_order": {"agree": 1, "disagree": 0}, "mean_difference": -0.025, "mean_absolute_difference_as_percent_of_the_mean_size": 2.9, "mean_absolute_difference_in_changes_between_members_as_percent_of_their_mean_size": 1.7}}}, {"quantity": "I 3d5/2 binding energy from the clean face's vacuum level, in eV", "methods_and_checks": ["Plane-wave PAW DFT in VASP 6.6.1, as the difference of total energies with and without a core hole, corrected on a surface for the hole's periodic images. Each functional takes the same structure, which r²SCAN+rVV10 in our DFT code relaxed, mostly from a learned potential's proposal. Each element's binding energies are tied to one measured line, so the functionals' agreement on their size shows little, and it's their changes between members that test them. The runs have a frozen core, and on our test molecules r²SCAN's 2p shifts of Al, Si, P and S were on average 6 to 7% larger than all-electron PySCF's, by up to 0.6 eV, and some metals' were off by as large a share or more. A small shift whose initial- and final-state parts nearly cancel can be off by a larger one. A member with unlike atoms of an element gives the sort that its note names. Unless the quantity names an element, that atom can be of another element from one member to the next, as the one that binds comes first. Outside metals each face has its own zero, its vacuum level, so a change of binding energy between faces includes that of their potentials, and spectra wouldn't show it as it stands. Members can differ in their site and coverage, and their own records have the known errors."], "members": [{"member": "amorphous SiO₂ with 4.1 Si–CH₃ per nm²", "note": "3d5/2 of I, bonded to Si of the surface; its sort is unchecked against measurements", "r²SCAN": 624.96, "HSE06": 624.98, "PBEsol": 624.95}, {"member": "dried amorphous SiO₂, with strained, exposed Si and 1.4 free OH per nm²", "note": "3d5/2 of I in HfI4, bonded to Hf, and to Si of the surface; its sort is unchecked against measurements", "r²SCAN": 626.23, "HSE06": 626.29, "PBEsol": 626.2}], "agreement": {"margin": 0.1, "all methods": {"on_each_member's_sign": {"agree": 2, "disagree": 0}, "on_each_pair's_order": {"agree": 1, "disagree": 0}}, "HSE06 against r²SCAN": {"on_each_member's_sign": {"agree": 2, "disagree": 0}, "on_each_pair's_order": {"agree": 1, "disagree": 0}, "mean_difference": 0.04, "mean_absolute_difference_as_percent_of_the_mean_size": 0.0, "mean_absolute_difference_in_changes_between_members_as_percent_of_their_mean_size": 3.1}, "PBEsol against r²SCAN": {"on_each_member's_sign": {"agree": 2, "disagree": 0}, "on_each_pair's_order": {"agree": 1, "disagree": 0}, "mean_difference": -0.02, "mean_absolute_difference_as_percent_of_the_mean_size": 0.0, "mean_absolute_difference_in_changes_between_members_as_percent_of_their_mean_size": 1.6}}}, {"quantity": "shift from free HfI4's I bonded to Hf, in eV", "methods_and_checks": ["Plane-wave PAW DFT in VASP 6.6.1, as the difference of total energies with and without a core hole, corrected on a surface for the hole's periodic images. Each functional takes the same structure, which r²SCAN+rVV10 in our DFT code relaxed, mostly from a learned potential's proposal. Each element's binding energies are tied to one measured line, so the functionals' agreement on their size shows little, and it's their changes between members that test them. The runs have a frozen core, and on our test molecules r²SCAN's 2p shifts of Al, Si, P and S were on average 6 to 7% larger than all-electron PySCF's, by up to 0.6 eV, and some metals' were off by as large a share or more. A small shift whose initial- and final-state parts nearly cancel can be off by a larger one. A member with unlike atoms of an element gives the sort that its note names. Unless the quantity names an element, that atom can be of another element from one member to the next, as the one that binds comes first. Outside metals each face has its own zero, its vacuum level, so a change of binding energy between faces includes that of their potentials, and spectra wouldn't show it as it stands. Members can differ in their site and coverage, and their own records have the known errors."], "members": [{"member": "amorphous SiO₂ with 4.1 Si–CH₃ per nm²", "note": "3d5/2 of I, bonded to Si of the surface; counted from free HfI4's I bonded to Hf; its sort is unchecked against measurements", "r²SCAN": -1.34, "HSE06": -1.36, "PBEsol": -1.37}, {"member": "dried amorphous SiO₂, with strained, exposed Si and 1.4 free OH per nm²", "note": "3d5/2 of I in HfI4, bonded to Hf, and to Si of the surface; counted from free HfI4's I bonded to Hf; its sort is unchecked against measurements", "r²SCAN": -0.07, "HSE06": -0.05, "PBEsol": -0.12}], "agreement": {"margin": 0.1, "all methods": {"on_each_member's_sign": {"agree": 1, "disagree": 0, "too_close_to_tell": 1}, "on_each_pair's_order": {"agree": 1, "disagree": 0}}, "HSE06 against r²SCAN": {"on_each_member's_sign": {"agree": 1, "disagree": 0, "too_close_to_tell": 1}, "on_each_pair's_order": {"agree": 1, "disagree": 0}, "mean_difference": 0.0, "mean_absolute_difference_as_percent_of_the_mean_size": 2.8, "mean_absolute_difference_in_changes_between_members_as_percent_of_their_mean_size": 3.1}, "PBEsol against r²SCAN": {"on_each_member's_sign": {"agree": 1, "disagree": 0, "too_close_to_tell": 1}, "on_each_pair's_order": {"agree": 1, "disagree": 0}, "mean_difference": -0.04, "mean_absolute_difference_as_percent_of_the_mean_size": 5.7, "mean_absolute_difference_in_changes_between_members_as_percent_of_their_mean_size": 1.6}}}, {"quantity": "shift from the substrate's own line, of a surface atom that the species has changed, in eV", "methods_and_checks": ["Plane-wave PAW DFT in VASP 6.6.1, as the difference of total energies with and without a core hole, corrected on a surface for the hole's periodic images. Each functional takes the same structure, which r²SCAN+rVV10 in our DFT code relaxed, mostly from a learned potential's proposal. Each element's binding energies are tied to one measured line, so the functionals' agreement on their size shows little, and it's their changes between members that test them. The runs have a frozen core, and on our test molecules r²SCAN's 2p shifts of Al, Si, P and S were on average 6 to 7% larger than all-electron PySCF's, by up to 0.6 eV, and some metals' were off by as large a share or more. A small shift whose initial- and final-state parts nearly cancel can be off by a larger one. A member with unlike atoms of an element gives the sort that its note names. Unless the quantity names an element, that atom can be of another element from one member to the next, as the one that binds comes first. Outside metals each face has its own zero, its vacuum level, so a change of binding energy between faces includes that of their potentials, and spectra wouldn't show it as it stands. Members can differ in their site and coverage, and their own records have the known errors."], "members": [{"member": "amorphous SiO₂ with 4.1 Si–CH₃ per nm²", "note": "2p3/2 of surface Si bonded to 2 O and C, and to I of the species; its sort is unchecked against measurements", "r²SCAN": -0.91, "HSE06": -0.88, "PBEsol": -0.83}, {"member": "dried amorphous SiO₂, with strained, exposed Si and 1.4 free OH per nm²", "note": "2p3/2 of surface Si bonded to 3 O, and to I of the species; its sort is unchecked against measurements", "r²SCAN": 0.35, "HSE06": 0.41, "PBEsol": 0.33}], "agreement": {"margin": 0.1, "all methods": {"on_each_member's_sign": {"agree": 2, "disagree": 0}, "on_each_pair's_order": {"agree": 1, "disagree": 0}}, "HSE06 against r²SCAN": {"on_each_member's_sign": {"agree": 2, "disagree": 0}, "on_each_pair's_order": {"agree": 1, "disagree": 0}, "mean_difference": 0.045, "mean_absolute_difference_as_percent_of_the_mean_size": 7.1, "mean_absolute_difference_in_changes_between_members_as_percent_of_their_mean_size": 2.4}, "PBEsol against r²SCAN": {"on_each_member's_sign": {"agree": 2, "disagree": 0}, "on_each_pair's_order": {"agree": 1, "disagree": 0}, "mean_difference": 0.03, "mean_absolute_difference_as_percent_of_the_mean_size": 7.9, "mean_absolute_difference_in_changes_between_members_as_percent_of_their_mean_size": 7.9}}}]}